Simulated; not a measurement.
{"series": "Zr on Li's site in different crystals", "what_changes": "the host, in order of its band gap", "about": "These values are gathered from the members' own records, and the series may have further members that aren't given here. A pair of members is compared in the methods that have both. The methods disagree on it if two put it in opposite orders, each by more than any stated margin, and it's otherwise too close to tell if one is within that margin. Signs are counted likewise. A percentage is null where the mean size is within the margin. Agreement between methods doesn't show that they're right.", "quantities": [{"quantity": "formation energy from the elements at 0 K, with the Fermi level in mid-gap, in eV", "methods_and_checks": ["The guest comes from its element at 0 K, and any atom that it replaces returns to its own, so no compound limits their chemical potentials. The Fermi level is in the middle of HSE06's gap, and each method has its own lowest charge there. The elements have r²SCAN's structures and magnetic orders in each method, but for weak moments and moves worth under 0.05 eV, and any change that r²SCAN found in a larger supercell is added in each. Unless it's noted otherwise, the r²SCAN and rev-vdW-DF2 values are VASP's, shifted by our DFT code's difference from it on single points in r²SCAN. The HSE06 value comes from the same code and supercells as its levels, with no dispersion forces. The rev-vdW-DF2 value comes from single points in VASP on r²SCAN's structures and spins, at each charge within 0.5 eV of the lowest in r²SCAN. HSE06's and rev-vdW-DF2's formation energies haven't been checked against measurements."], "members": [{"member": "LiNbO3 (R3c)", "note": "HSE06's value rests on elemental Zr, and a hybrid is poorly suited to a metal with partly filled d bands.", "r²SCAN": -5.49, "HSE06": -5.51, "rev-vdW-DF2": -4.97}, {"member": "LiTaO3 (R3c)", "note": "HSE06's value rests on elemental Zr, and a hybrid is poorly suited to a metal with partly filled d bands.", "r²SCAN": -4.5, "HSE06": -4.68, "rev-vdW-DF2": -4.07}], "agreement": {"margin": 0.1, "all methods": {"on_each_member's_sign": {"agree": 2, "disagree": 0}, "on_each_pair's_order": {"agree": 1, "disagree": 0}}, "HSE06 against r²SCAN": {"on_each_member's_sign": {"agree": 2, "disagree": 0}, "on_each_pair's_order": {"agree": 1, "disagree": 0}, "mean_difference": -0.1, "mean_absolute_difference_as_percent_of_the_mean_size": 2.0, "mean_absolute_difference_in_changes_between_members_as_percent_of_their_mean_size": 16.2}, "rev-vdW-DF2 against r²SCAN": {"on_each_member's_sign": {"agree": 2, "disagree": 0}, "on_each_pair's_order": {"agree": 1, "disagree": 0}, "mean_difference": 0.475, "mean_absolute_difference_as_percent_of_the_mean_size": 9.5, "mean_absolute_difference_in_changes_between_members_as_percent_of_their_mean_size": 9.1}}}]}